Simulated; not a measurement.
{"formula": "Zn4SeS3", "space_group": "P-43m", "property": "Seebeck coefficient against doping and temperature", "of": {"carriers": "electrons"}, "method": {"name": "Boltzmann equation at a constant relaxation time, on r²SCAN's bands with spin–orbit coupling", "program": "The DFT code and BoltzTraP2 26.3.1"}, "notes": ["BoltzTraP2 interpolated the bands from 94 k-points that symmetry leaves distinct, and misses further points near the edges by about 1 meV.", "Each mass is that of one parabolic band with as many electrons and the same conductivity or Seebeck coefficient.", "While one sign of carrier conducts, the coefficient depends on how the relaxation time changes with energy, and not on its length. The second set of values has scattering in proportion to the density of states, which in doped crystals missed measurements by more, nearly always falling short, and sometimes had the wrong sign.", "The highest power factor is sought among the dopings of 10¹⁷ to 10²¹ per cm³ that give the coefficient the carriers' own sign, and leave the Fermi level within 0.5 eV of the gap.", "Doping only moves the Fermi level in the static crystal's bands, which is crude at 10²¹ per cm³. Phonon drag and polarons are left out, and whether the crystal can be so doped or so heated isn't calculated.", "The remaining notes are on the crystal's structure and ground state.", "The gap in r²SCAN is typically 20 to 30% too narrow, by our tests."], "caution": "Some of these results are doubtful; see the notes after them.", "values": {"net_doping_per_cm3": [1e+18, 1e+19, 1e+20, 1e+21], "seebeck_coefficient_microvolt_per_K": {"300 K": [-279, -111, -29, null], "600 K": [-370, -184, -58, null], "900 K": [-426, -234, -86, null]}, "seebeck_coefficient_with_scattering_by_density_of_states_microvolt_per_K": {"300 K": [-230, -74, -11, null], "600 K": [-316, -135, -24, null], "900 K": [-367, -178, -39, null]}, "conductivity_over_relaxation_time_1e18_per_ohm_m_s": {"300 K": [0.14, 1.4, 11, null], "600 K": [0.14, 1.3, 11, null], "900 K": [0.13, 1.2, 10, null]}, "fermi_level_above_the_conduction_band_bottom_eV": {"300 K": [-0.01, 0.08, 0.36, null], "600 K": [-0.09, 0.05, 0.35, null], "900 K": [-0.19, 0.01, 0.33, null]}, "conductivity_mass_in_electron_masses": {"300 K": [0.19, 0.2, 0.26, null], "600 K": [0.21, 0.21, 0.27, null], "900 K": [0.22, 0.23, 0.27, null]}, "seebeck_mass_in_electron_masses": {"300 K": [0.19, 0.19, 0.21, null], "600 K": [0.19, 0.19, 0.21, null], "900 K": [0.2, 0.2, 0.22, null]}, "highest_power_factor_over_relaxation_time_1e10_W_per_m_K2_s": {"300 K": 1.7, "600 K": 4.7, "900 K": 8.4}, "doping_at_that_power_factor_per_cm3": {"300 K": 7e+18, "600 K": 2e+19, "900 K": 4e+19}, "seebeck_coefficient_at_that_power_factor_microvolt_per_K": {"300 K": -134, "600 K": -134, "900 K": -138}, "gap_of_these_bands_eV": 2.35}, "structure": {"cell": {"a": 5.459}, "sites": [["Zn", "4e", 0.2563, 0.2563, 0.2563], ["Se", "1a", 0, 0, 0], ["S", "3c", 0, 0.5, 0.5]], "relaxed_in": "r²SCAN", "starting_structure": "an ordered model of a disordered alloy, made by putting other elements into a structure from the Materials Project or the Crystallography Open Database and relaxing it with the learned potential PET-OMat"}, "ground_state": {"method": "r²SCAN", "program": "dft", "energy_above_hull_meV_per_atom": 8, "magnetic_order": "none"}, "notes_on_the_results": {"notes": ["The bands have a gap of 2.35 eV, against a gap of 2.40 eV without spin–orbit coupling.", "Within 0.3 eV of their bottom, the conduction bands have minima at Γ (one valley).", "A null Seebeck coefficient at one doping is where the Fermi level would lie over 0.5 eV beyond the gap, which wasn't calculated."], "on_the_method": {"known_error": "In our only tests with gaps over 1 eV in r²SCAN, on three oxides and TiCoSb, whose gaps reach 2.2 eV, it fell short of all 14 measured coefficients, typically by a third."}}, "run_times": {"this_property": ["r²SCAN+SOC single point with band energies, 2 runs (8 atoms, 54 k-points): 14 s (bands at 2 k-points) and 16 s (bands at 19 k-points) on 4 vCPUs.", "r²SCAN+SOC single point with band energies, 2 runs (8 atoms, 54 k-points): 13 s (bands at 44 k-points) and 14 s (bands at 53 k-points) on 16 vCPUs (AMD EPYC).", "BoltzTraP2, band interpolation and Boltzmann transport (8 atoms, 18 bands, 94 irreducible k-points): 10 s on 4 vCPUs (AMD EPYC).", "BoltzTraP2, band interpolation and search for valleys (8 atoms, 18 bands, 94 irreducible k-points): 8 s on 4 vCPUs (AMD EPYC).", "Together these used 10 vCPU-minutes."]}}